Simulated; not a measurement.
{"material": "CuAu(101) on LaScO₃(010) (orthorhombic perovskite structure)", "family": "metal films on oxides and halides", "design": {"metal": "CuAu(101)", "substrate": "LaScO3(010)"}, "interface": "CuAu(101) on LaScO₃(010) (orthorhombic perovskite structure)", "metal_structure": "L1₀", "model": "A clean film on a clean face, at 0 K. It is strained to a common cell with at least six of its atoms to a layer, and never to a smaller one or a multiple of that, even where the two lattices match, so it usually meets the face at many different sites. The work of adhesion is the work to part them, or twice the metal's surface energy if that is less. The contact angle follows from it by the Young–Dupré equation.", "method": "r²SCAN+rVV10 with PAW at 450 eV, in the DFT code. The learned potential PET-MAD searched for the face's reconstruction and the film's placing, and DFT relaxed the lowest that it found, with the ceramic's lower half held and the film's outer layers rigid. There is no dipole correction. The ceramic's surface energy is that of the lowest reconstruction that PET-MAD found in short searches of the face's smallest cell and of larger ones, by r²SCAN+rVV10, with its own PAW datasets and a smooth cutoff centred on 540 eV. It was relaxed on the slab's top, and the underside's share was taken off, so that the value is for a slab with it on both faces. A longer search might lower it. Each material's crystal, the ceramic's surface energy, the metal's and an insulator's band edges were calculated once beforehand, and aren't among this design's timed runs. The crystals and edges are from the DFT code, and a surface energy whose method isn't given above is from the DFT code.", "check_against_measurements": {"summary": "The work of adhesion was compared with published wetting, mostly read at second hand (Harding 1970, Ogino 1973, Li 1992, Gladkikh 2015, and others). Nearly all is of liquid drops, whose works were divided by 0.78, the median ratio of the liquids' measured tensions to the calculated surface energies. On 46 pairs, changes were 0.73 J/m² off, against 0.84 for predicting none, but changes of substrate alone were no better than predicting none, and Fe, Co and Ni on silica came out about 1 J/m² too low. So the least change is supported only for a change of metal. A single contact angle, fitted to all pairs, does better, at 0.60. Pairs that reacted in the laboratory were left out, though some are allowed here, such as Ti on MgO. The angle was not scored, and the height and the barrier are unchecked. Three pairs that were found later, on Y₂O₃ and BaTiO₃, were missed by 0.4 to 0.6 J/m², and leave those figures nearly as they are. Only 16 of the listed crystals were compared, so the rest are unchecked, as are films of Sb, Bi and compounds.", "properties": {"work of adhesion": {"bar": "missed, with an error in a change of 0.73 J/m² where at most 0.45 was allowed, and 73% of signs right where 80% were needed", "least_change_taken_as_resolved": "0.8 J/m²"}}, "failed": {"a work of adhesion's change between two substrates": "an error in a change of 0.68 J/m², against a bar of 0.45 and 0.60 for predicting no change"}}, "warnings": ["This face is polar, so half of its outermost plane was moved to the slab's other side. A real one may be compensated otherwise.", "The film is perfectly ordered, and none of its elements is let gather at a face. Its contact angle is only formal."], "caution": "Some of these results are doubtful; see the notes after them.", "work_of_adhesion_J_per_m2": null, "work_to_part_J_per_m2": null, "work_to_part_before_sides_relax_J_per_m2": null, "work_to_part_by_PET_MAD_J_per_m2": null, "given_back_as_sides_relax_J_per_m2": null, "contact_angle_degrees": null, "metal_surface_energy_J_per_m2": 1.41, "ceramic_surface_energy_mean_of_both_faces_J_per_m2": 1.75, "first_layer_above_highest_ceramic_atom_angstrom": 2.0, "first_layer_to_nearest_ceramic_atom": {"Au–Sc": {"least_angstrom": 2.63, "mean_angstrom": 3.2, "film_atoms": 7, "film_atoms_near_the_least": 3, "near_means_within_angstrom": 0.35}, "Au–O": {"least_angstrom": 2.56, "mean_angstrom": 3.18, "film_atoms": 7, "film_atoms_near_the_least": 1, "near_means_within_angstrom": 0.35}, "Au–La": {"least_angstrom": 4.12, "mean_angstrom": 4.49, "film_atoms": 7, "film_atoms_near_the_least": 4, "near_means_within_angstrom": 0.35}, "Cu–Sc": {"least_angstrom": 2.64, "mean_angstrom": 3.22, "film_atoms": 7, "film_atoms_near_the_least": 3, "near_means_within_angstrom": 0.35}, "Cu–O": {"least_angstrom": 1.88, "mean_angstrom": 2.87, "film_atoms": 7, "film_atoms_near_the_least": 3, "near_means_within_angstrom": 0.35}, "Cu–La": {"least_angstrom": 3.83, "mean_angstrom": 4.38, "film_atoms": 7, "film_atoms_near_the_least": 3, "near_means_within_angstrom": 0.35}}, "in_the_top_angstrom_of_a_cell_of_the_bare_face": "1 Sc and 2 O, for the reconstruction under the film", "area_angstrom2": 98.2, "film_principal_strains": [0.0584, 0.0264], "angle_as_laid_between_film_shortest_in_plane_bond_and_face_shortest_repeat_degrees": 0.0, "k_mesh": [5, 2, 1], "electron_barrier_with_HSE06_edges_eV": null, "ceramic_HSE06_gap_on_its_mesh_eV": 5.86, "barrier_range_over_the_middle_atoms_eV": null, "barrier_definition": "The bulk's HSE06 conduction edge, lined up on the electrostatic potential at the slab's middle atoms, less the slab's r²SCAN+rVV10 Fermi level. The range is the span of those atoms' line-ups. That span is between single sites of a thin, relaxed slab, and isn't the mean's error. In 173 test designs the innermost atoms alone moved the mean by at most about 0.25 eV.", "bulk_HSE06_and_r2SCAN_edges_seconds_on_16_CPUs": 309, "crystals": ["LaScO₃ is indexed in Pnma, with a = 5.776 Å, b = 8.071 Å, c = 5.665 Å, as DFT relaxed it. It started from the Crystallography Open Database's entry 1532823, which PET-MAD relaxed first.", "CuAu is indexed in P4/mmm, with a = 2.845 Å, c = 3.533 Å, as DFT relaxed it. It started from the Crystallography Open Database's entry 9004223, which PET-MAD relaxed first."], "structure_relaxed_by_PET_MAD": {"cell_angstrom": [[5.665, 0.0, 0.0], [0.0, 17.327, 0.0], [0.0, 0.0, 35.783]], "elements": ["Sc", "Sc", "Sc", "O", "O", "O", "O", "O", "O", "La", "La", "La", "La", "La", "La", "O", "O", "O", "O", "O", "O", "O", "O", "O", "O", "O", "O", "Sc", "Sc", "Sc", "Sc", "Sc", "Sc", "O", "O", "O", "O", "O", "O", "La", "La", "La", "La", "La", "La", "O", "O", "O", "O", "O", "O", "O", "O", "O", "O", "O", "O", "Sc", "Sc", "Sc", "Sc", "Sc", "Sc", "O", "O", "O", "O", "O", "O", "La", "La", "La", "La", "La", "La", "O", "O", "O", "O", "O", "O", "O", "O", "O", "O", "O", "O", "Sc", "Sc", "Sc", "Sc", "Sc", "Sc", "O", "O", "O", "O", "O", "O", "La", "La", "La", "La", "La", "La", "O", "O", "O", "O", "O", "O", "O", "O", "O", "O", "O", "O", "Sc", "Sc", "Sc", "Cu", "Cu", "Cu", "Cu", "Cu", "Cu", "Cu", "Au", "Au", "Au", "Au", "Au", "Au", "Au", "Cu", "Cu", "Cu", "Cu", "Cu", "Cu", "Cu", "Au", "Au", "Au", "Au", "Au", "Au", "Au", "Cu", "Cu", "Cu", "Cu", "Cu", "Cu", "Cu", "Au", "Au", "Au", "Au", "Au", "Au", "Au", "Cu", "Cu", "Cu", "Cu", "Cu", "Cu", "Cu", "Au", "Au", "Au", "Au", "Au", "Au", "Au"], "positions_angstrom": [[2.74, 2.979, 5.5], [2.74, 8.755, 5.5], [2.74, 14.53, 5.5], [1.393, 1.767, 5.837], [1.393, 7.543, 5.837], [1.393, 13.319, 5.837], [1.782, 4.508, 5.894], [1.782, 10.283, 5.894], [1.782, 16.059, 5.894], [2.696, 0.258, 7.429], [2.696, 6.034, 7.429], [2.696, 11.81, 7.429], [0.179, 3.242, 7.424], [0.179, 9.017, 7.424], [0.179, 14.793, 7.424], [3.546, 2.675, 7.278], [3.546, 8.45, 7.278], [3.546, 14.226, 7.278], [4.959, 5.476, 7.501], [4.959, 11.252, 7.501], [4.959, 17.028, 7.501], [1.659, 4.567, 9.017], [1.659, 10.343, 9.017], [1.659, 16.119, 9.017], [1.191, 1.709, 8.992], [1.191, 7.485, 8.992], [1.191, 13.261, 8.992], [2.867, 2.889, 9.463], [2.867, 8.665, 9.463], [2.867, 14.441, 9.463], [5.61, 0.015, 9.402], [5.61, 5.791, 9.402], [5.61, 11.566, 9.402], [3.99, 1.208, 9.883], [3.99, 6.984, 9.883], [3.99, 12.759, 9.883], [4.49, 4.072, 9.923], [4.49, 9.847, 9.923], [4.49, 15.623, 9.923], [2.88, 5.53, 11.47], [2.88, 11.305, 11.47], [2.88, 17.081, 11.47], [5.61, 2.636, 11.471], [5.61, 8.411, 11.471], [5.61, 14.187, 11.471], [2.289, 3.058, 11.447], [2.289, 8.834, 11.447], [2.289, 14.61, 11.447], [0.55, 0.185, 11.461], [0.55, 5.961, 11.461], [0.55, 11.737, 11.461], [4.507, 4.068, 13.063], [4.507, 9.844, 13.063], [4.507, 15.619, 13.063], [3.99, 1.18, 13.063], [3.99, 6.956, 13.063], [3.99, 12.732, 13.063], [0.0, 0.0, 13.481], [0.0, 5.776, 13.481], [0.0, 11.552, 13.481], [2.832, 2.888, 13.481], [2.832, 8.664, 13.481], [2.832, 14.439, 13.481], [1.146, 1.72, 13.89], [1.153, 7.482, 13.914], [1.157, 13.255, 13.903], [1.678, 4.603, 13.885], [1.677, 10.368, 13.885], [1.69, 16.152, 13.879], [2.79, 0.246, 15.507], [2.749, 6.024, 15.494], [2.77, 11.813, 15.496], [0.054, 3.118, 15.505], [0.051, 8.926, 15.505], [0.068, 14.693, 15.528], [3.393, 2.702, 15.492], [3.385, 8.454, 15.495], [3.412, 14.213, 15.504], [5.088, 5.582, 15.506], [5.115, 11.36, 15.521], [5.128, 17.134, 15.51], [1.637, 4.621, 17.058], [1.652, 10.351, 17.025], [1.686, 16.13, 17.017], [1.175, 1.683, 17.048], [1.118, 7.469, 17.134], [1.198, 13.205, 17.053], [2.815, 2.861, 17.556], [2.802, 8.67, 17.534], [2.823, 14.42, 17.588], [0.052, 17.318, 17.53], [-0.065, 5.763, 17.496], [0.046, 11.569, 17.531], [4.02, 1.164, 17.936], [3.962, 6.96, 17.958], [4.042, 12.712, 18.061], [4.489, 4.093, 17.967], [4.521, 9.858, 17.939], [4.56, 15.606, 17.953], [2.766, 5.483, 19.466], [3.038, 11.186, 19.638], [3.024, 16.975, 19.581], [5.582, 2.625, 19.581], [5.63, 8.442, 19.467], [5.587, 14.17, 19.652], [2.206, 3.255, 19.442], [2.177, 8.93, 19.458], [2.157, 14.716, 19.463], [0.748, 0.284, 19.641], [0.424, 5.978, 19.721], [0.73, 11.712, 19.704], [5.567, 3.637, 21.665], [4.614, 9.874, 20.946], [4.627, 15.752, 20.981], [4.212, 1.15, 21.005], [3.624, 6.011, 21.561], [4.352, 12.72, 21.363], [5.59, 17.287, 21.482], [5.493, 5.525, 21.6], [5.657, 11.341, 21.556], [6.938, 18.234, 23.883], [8.326, 33.182, 23.721], [11.142, 20.448, 23.515], [7.811, 25.859, 23.846], [9.14, 23.571, 23.506], [6.38, 28.158, 24.03], [9.875, 30.733, 23.242], [8.111, 20.755, 23.837], [9.577, 18.218, 23.761], [6.559, 23.411, 23.968], [8.954, 28.203, 23.737], [10.667, 25.829, 23.716], [7.184, 30.635, 23.676], [5.573, 32.994, 23.856], [8.607, 19.334, 25.946], [10.206, 34.212, 25.922], [7.03, 21.776, 25.955], [9.438, 26.776, 25.898], [10.978, 24.333, 25.96], [7.844, 29.273, 25.921], [6.3, 31.656, 25.969], [5.711, 19.358, 25.887], [7.366, 34.124, 25.984], [9.918, 21.847, 25.733], [6.563, 26.68, 26.039], [8.302, 24.262, 25.935], [10.616, 29.263, 25.877], [9.135, 31.681, 25.732], [6.193, 17.818, 28.067], [7.811, 32.67, 28.067], [10.239, 20.293, 28.067], [7.002, 25.244, 28.067], [8.621, 22.768, 28.067], [11.048, 27.719, 28.067], [9.43, 30.194, 28.067], [7.407, 20.293, 28.067], [9.025, 17.818, 28.067], [5.788, 22.768, 28.067], [8.216, 27.719, 28.067], [9.834, 25.244, 28.067], [6.598, 30.194, 28.067], [10.644, 32.67, 28.067], [7.785, 18.792, 30.283], [9.403, 33.643, 30.283], [6.166, 21.267, 30.283], [8.594, 26.217, 30.283], [10.212, 23.742, 30.283], [6.976, 28.693, 30.283], [11.022, 31.168, 30.283], [10.617, 18.792, 30.283], [6.571, 33.643, 30.283], [8.999, 21.267, 30.283], [5.762, 26.218, 30.283], [7.38, 23.742, 30.283], [9.808, 28.693, 30.283], [8.189, 31.168, 30.283]]}, "structure_relaxed_by_DFT": {"cell_angstrom": [[5.665, 0.0, 0.0], [0.0, 17.327, 0.0], [0.0, 0.0, 35.783]], "elements": ["Sc", "Sc", "Sc", "O", "O", "O", "O", "O", "O", "La", "La", "La", "La", "La", "La", "O", "O", "O", "O", "O", "O", "O", "O", "O", "O", "O", "O", "Sc", "Sc", "Sc", "Sc", "Sc", "Sc", "O", "O", "O", "O", "O", "O", "La", "La", "La", "La", "La", "La", "O", "O", "O", "O", "O", "O", "O", "O", "O", "O", "O", "O", "Sc", "Sc", "Sc", "Sc", "Sc", "Sc", "O", "O", "O", "O", "O", "O", "La", "La", "La", "La", "La", "La", "O", "O", "O", "O", "O", "O", "O", "O", "O", "O", "O", "O", "Sc", "Sc", "Sc", "Sc", "Sc", "Sc", "O", "O", "O", "O", "O", "O", "La", "La", "La", "La", "La", "La", "O", "O", "O", "O", "O", "O", "O", "O", "O", "O", "O", "O", "Sc", "Sc", "Sc", "Cu", "Cu", "Cu", "Cu", "Cu", "Cu", "Cu", "Au", "Au", "Au", "Au", "Au", "Au", "Au", "Cu", "Cu", "Cu", "Cu", "Cu", "Cu", "Cu", "Au", "Au", "Au", "Au", "Au", "Au", "Au", "Cu", "Cu", "Cu", "Cu", "Cu", "Cu", "Cu", "Au", "Au", "Au", "Au", "Au", "Au", "Au", "Cu", "Cu", "Cu", "Cu", "Cu", "Cu", "Cu", "Au", "Au", "Au", "Au", "Au", "Au", "Au"], "positions_angstrom": [[2.74, 2.979, 5.5], [2.74, 8.755, 5.5], [2.74, 14.53, 5.5], [1.393, 1.767, 5.837], [1.393, 7.543, 5.837], [1.393, 13.319, 5.837], [1.782, 4.508, 5.894], [1.782, 10.283, 5.894], [1.782, 16.059, 5.894], [2.696, 0.258, 7.429], [2.696, 6.034, 7.429], [2.696, 11.81, 7.429], [0.179, 3.242, 7.424], [0.179, 9.017, 7.424], [0.179, 14.793, 7.424], [3.546, 2.675, 7.278], [3.546, 8.45, 7.278], [3.546, 14.226, 7.278], [4.959, 5.476, 7.501], [4.959, 11.252, 7.501], [4.959, 17.028, 7.501], [1.659, 4.567, 9.017], [1.659, 10.343, 9.017], [1.659, 16.119, 9.017], [1.191, 1.709, 8.992], [1.191, 7.485, 8.992], [1.191, 13.261, 8.992], [2.867, 2.889, 9.463], [2.867, 8.665, 9.463], [2.867, 14.441, 9.463], [5.61, 0.015, 9.402], [5.61, 5.791, 9.402], [5.61, 11.566, 9.402], [3.99, 1.208, 9.883], [3.99, 6.984, 9.883], [3.99, 12.759, 9.883], [4.49, 4.072, 9.923], [4.49, 9.847, 9.923], [4.49, 15.623, 9.923], [2.88, 5.53, 11.47], [2.88, 11.305, 11.47], [2.88, 17.081, 11.47], [5.61, 2.636, 11.471], [5.61, 8.411, 11.471], [5.61, 14.187, 11.471], [2.289, 3.058, 11.447], [2.289, 8.834, 11.447], [2.289, 14.61, 11.447], [0.55, 0.185, 11.461], [0.55, 5.961, 11.461], [0.55, 11.737, 11.461], [4.507, 4.068, 13.063], [4.507, 9.844, 13.063], [4.507, 15.619, 13.063], [3.99, 1.18, 13.063], [3.99, 6.956, 13.063], [3.99, 12.732, 13.063], [0.0, 0.0, 13.481], [0.0, 5.776, 13.481], [0.0, 11.552, 13.481], [2.832, 2.888, 13.481], [2.832, 8.664, 13.481], [2.832, 14.439, 13.481], [1.159, 1.711, 13.906], [1.159, 7.479, 13.921], [1.162, 13.253, 13.91], [1.667, 4.594, 13.898], [1.668, 10.364, 13.897], [1.677, 16.146, 13.893], [2.784, 0.252, 15.5], [2.752, 6.022, 15.49], [2.771, 11.808, 15.491], [0.057, 3.116, 15.506], [0.052, 8.918, 15.494], [0.061, 14.699, 15.505], [3.384, 2.726, 15.513], [3.376, 8.48, 15.505], [3.397, 14.233, 15.511], [5.102, 5.599, 15.522], [5.118, 11.374, 15.528], [5.132, 17.17, 15.523], [1.655, 4.632, 17.104], [1.651, 10.359, 17.061], [1.68, 16.138, 17.041], [1.173, 1.693, 17.104], [1.124, 7.473, 17.168], [1.168, 13.226, 17.092], [2.822, 2.864, 17.576], [2.804, 8.668, 17.535], [2.81, 14.418, 17.571], [0.048, 17.32, 17.524], [-0.058, 5.765, 17.502], [0.035, 11.562, 17.51], [4.03, 1.17, 17.977], [3.965, 6.955, 17.949], [4.024, 12.702, 18.039], [4.499, 4.086, 18.003], [4.504, 9.864, 17.949], [4.532, 15.614, 17.94], [2.766, 5.496, 19.442], [3.03, 11.191, 19.62], [3.024, 16.958, 19.569], [5.599, 2.6, 19.595], [5.642, 8.463, 19.47], [5.593, 14.159, 19.567], [2.206, 3.253, 19.477], [2.186, 8.919, 19.478], [2.151, 14.709, 19.464], [0.726, 0.233, 19.655], [0.419, 5.992, 19.737], [0.712, 11.699, 19.713], [5.501, 3.653, 21.678], [4.608, 9.878, 21.004], [4.582, 15.687, 20.976], [4.221, 1.098, 21.124], [3.63, 6.069, 21.562], [4.31, 12.733, 21.324], [5.607, 17.186, 21.474], [5.49, 5.545, 21.593], [5.648, 11.373, 21.554], [6.977, 18.27, 23.822], [8.39, 33.189, 23.647], [11.132, 20.475, 23.493], [7.889, 25.917, 23.778], [9.142, 23.652, 23.459], [6.508, 28.178, 23.991], [9.77, 30.932, 23.048], [8.095, 20.762, 23.776], [9.604, 18.27, 23.659], [6.585, 23.463, 23.914], [9.049, 28.289, 23.719], [10.711, 25.884, 23.664], [7.182, 30.648, 23.616], [5.628, 33.014, 23.88], [8.676, 19.35, 25.869], [10.219, 34.286, 25.848], [7.095, 21.837, 25.896], [9.468, 26.788, 25.83], [10.996, 24.343, 25.891], [7.918, 29.331, 25.882], [6.422, 31.659, 25.929], [5.752, 19.387, 25.812], [7.395, 34.142, 25.883], [9.957, 21.869, 25.608], [6.585, 26.669, 25.951], [8.325, 24.274, 25.858], [10.681, 29.272, 25.795], [9.22, 31.703, 25.638], [6.158, 17.787, 27.956], [7.776, 32.639, 27.956], [10.204, 20.263, 27.956], [6.967, 25.213, 27.956], [8.586, 22.738, 27.956], [11.013, 27.689, 27.956], [9.395, 30.164, 27.956], [7.372, 20.263, 27.956], [8.99, 17.787, 27.956], [5.753, 22.738, 27.956], [8.181, 27.689, 27.956], [9.799, 25.213, 27.956], [6.562, 30.164, 27.956], [10.608, 32.639, 27.956], [7.75, 18.761, 30.172], [9.368, 33.613, 30.172], [6.131, 21.236, 30.172], [8.559, 26.187, 30.172], [10.177, 23.712, 30.172], [6.94, 28.662, 30.172], [10.987, 31.138, 30.172], [10.582, 18.761, 30.172], [6.536, 33.613, 30.172], [8.964, 21.237, 30.172], [5.727, 26.187, 30.172], [7.345, 23.712, 30.172], [9.773, 28.662, 30.172], [8.154, 31.138, 30.172]]}, "notes_on_the_results": {"warnings": ["The ceramic's top, from which the height is taken, is at its highest O, and 0.22 Å above the bare face's. Of the atoms in its outer 1 Å, 3 of 6 O have risen by 0.20 to 0.62 Å and 1 of 3 Sc has risen by 0.14 Å. The rest have kept their heights within 0.1 Å.", "The film wasn't laid on the reconstruction whose surface energy is given, but on a costlier one. On the lower one its height, its structure and any barrier could differ a good deal."], "why_null": "Values of work_of_adhesion_J_per_m2, work_to_part_J_per_m2, work_to_part_before_sides_relax_J_per_m2, work_to_part_by_PET_MAD_J_per_m2, given_back_as_sides_relax_J_per_m2, contact_angle_degrees, electron_barrier_with_HSE06_edges_eV and barrier_range_over_the_middle_atoms_eV that aren't known to be sound are left out."}, "run_times": ["search of a film's placings with PET-MAD (176 atoms): 166 s on 16 vCPUs (AMD EPYC).", "r²SCAN+rVV10 relaxation of a slab, 5 runs (56 to 176 atoms): 162 to 1,383 s each on 16 vCPUs (AMD EPYC, Intel Xeon).", "r²SCAN+rVV10 levels of a slab (176 atoms): 468 s on 16 vCPUs (AMD EPYC)."]}